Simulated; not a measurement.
{"formula": "LaTi2Al20", "space_group": "Fd-3m", "property": "surface energy and work function", "of": {"face": "(1 1 1)", "terminations": ["La, with 3 Al at 0.58 Å beneath it as cut", "3 Al, with 3 Al at 0.24 Å and 6 Al at 1.00 Å beneath it as cut"]}, "method": {"name": "r²SCAN on a slab", "program": "dft", "known_error": "In our r²SCAN tests, work functions were 0.2 eV too low on average and up to 0.7 (37 faces of 16 crystals), and five elements' mean surface energies within 21% of measurement; compounds' are untested."}, "notes": ["The surface stress is rough: in our test on one face of a metal, it went from 0.8 to 1.9 N/m with the mesh and the thickness.", "The cut breaks 32.3 Al–Al (2.73 to 3.14 Å), 10.8 La–Al (3.17 to 3.25 Å) and 3.2 Ti–Al (2.60 Å) bonds per nm², for the two new faces together.", "The slab's two sides differ, so its energy and stress are their means, and any pair of numbers is in the order of the terminations.", "The slab is bare and stoichiometric. A learned potential (PET-OMat) chose its cut and starting positions, from which r²SCAN relaxed it, with its middle held. A reconstruction may have been missed, and no other thickness was tried."], "values": {"mean_surface_energy_J_per_m2": 1.16, "work_function_eV": [3.66, 4.53], "mean_tensile_surface_stress_averaged_over_directions_N_per_m": 1.9, "outer_atoms_move_out_from_slab_middle_A": [{"La": -0.1}, {"Al": -0.05}]}, "structure": {"origin_choice": 2, "cell": {"a": 14.653}, "sites": [["La", "8a", 0.125, 0.125, 0.125], ["Ti", "16d", 0.5, 0.5, 0.5], ["Al", "16c", 0, 0, 0], ["Al", "48f", 0.4873, 0.125, 0.125], ["Al", "96g", 0.0589, 0.0589, 0.3262]], "relaxed_in": "r²SCAN", "starting_structure": "a measured one from the Crystallography Open Database", "slab": {"atoms": 92, "thickness_A": 16.9, "surface_cell": {"a": 10.36, "b": 10.36, "gamma": 120.0}}}, "ground_state": {"method": "r²SCAN", "program": "dft", "energy_above_hull_meV_per_atom": 0, "magnetic_order": "none"}, "notes_on_the_results": {"notes": ["Another cut of this face gives 1.15 J/m², as the mean of its two sides."]}, "run_times": {"this_property": ["The learned potential PET-OMat, first guess at the structure, which DFT may not use (46 atoms): 7 s on 4 vCPUs (AMD EPYC).", "The learned potential PET-OMat, screening and relaxations of candidate slabs, 4 runs: from 66 s (at most 112 atoms, 1 face) to 4.0 min (at most 200 atoms, 4 faces) on 16 vCPUs, summing to 8.8 min.", "r²SCAN relaxation in a fixed cell, 5 runs (92 atoms, cell with vacuum): from 53 s (16 k-points, 5 steps) to 2.3 min (12 k-points, 6 steps) on 16 vCPUs (AMD EPYC), summing to 7.8 min.", "r²SCAN single point, 8 runs: from 49 s (46 atoms, 288 k-points) to 2.3 min (92 atoms, 24 k-points, cell with vacuum) on 16 vCPUs, summing to 12 min.", "Together these used 7.7 vCPU-hours.", "These runs were for 5 cuts of its faces together."]}}